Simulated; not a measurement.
{"formula": "SmRu2B2", "space_group": "Fddd", "property": "phonon-limited electrical resistivity", "method": {"name": "Harmonic phonons and their coupling to the electrons by linear response in r²SCAN, without spin–orbit coupling, and then the Boltzmann equation, whose result our own script scales to the converged plasma energy", "program": "our DFT code", "known_error": "In our tests it gave 0.35 to 1.6 times the measured resistivities of 37 compounds, and typically 0.85 times, but no crystal in those tests has 4f moments."}, "notes": ["The mesh of phonons stands for a supercell 11 Å wide. The electrons' smearing of 0.4 eV, with which the phonons were calculated, can hide a weak charge-density wave. For the sums over the Fermi surface, the phonons and their coupling were interpolated onto a much denser mesh.", "The resistivity that is given without an axis is the inverse of the conductivity's mean over directions, the mean free path is a mean too, and the plasma energy a root mean square.", "The 4f moments of Sm, which would scatter the carriers too, are left out.", "In our tests on 20 superconductors, λ in r²SCAN was typically 1.5 times the value inferred from experiment.", "The remaining notes are on the crystal's structure and ground state.", "Sm is calculated as trivalent, with its 4f electrons held in the core, so their moment and levels are left out. Its PAW file is pslibrary's, regenerated with an added f projector that was set by agreement with VASP."], "structure": {"origin_choice": 2, "cell": {"a": 6.549, "b": 9.025, "c": 9.856}, "sites": [["Sm", "8a", 0.125, 0.125, 0.125], ["Ru", "16g", 0.125, 0.125, 0.4876], ["B", "16f", 0.125, 0.4399, 0.125]], "relaxed_in": "r²SCAN", "starting_structure": "a calculated one from the Materials Project"}, "values": {"resistivity_300K_microohm_cm": 54, "resistivity_by_axis_300K_microohm_cm": {"a": 120, "b": 40, "c": 44}, "resistivity_rise_300K_percent_per_K": 0.39, "resistivity_77K_microohm_cm": 8.2, "resistivity_of_8nm_wire_along_best_of_three_axes_300K_microohm_cm": 61, "current_weighted_mean_free_path_300K_nm": 5.2, "drude_lifetime_300K_fs": 11, "electronic_thermal_conductivity_by_wiedemann_franz_300K_W_per_m_K": 14, "plasma_energy_eV": 2.9, "plasma_energy_by_axis_eV": {"a": 1.9, "b": 3.4, "c": 3.1}, "root_mean_square_fermi_speed_1e6_m_per_s": 0.37, "states_of_both_spins_at_fermi_level_per_eV_per_atom": 0.33, "electron_phonon_coupling_lambda": 0.37, "transport_electron_phonon_coupling": 0.4, "phonon_energy_below_which_half_of_the_transport_coupling_lies_meV": 15, "phonon_energy_below_which_half_of_the_resistivity_at_77K_lies_meV": 10}, "ground_state": {"method": "r²SCAN", "program": "our DFT code", "energy_above_hull_meV_per_atom": 0, "magnetic_order_without_4f_moments": "none"}, "notes_on_the_results": {"notes": ["In μΩ cm, the resistivity is 1207 times the transport coupling, λ_tr, over the square of the plasma energy in eV, times 0.90 for how fully 300 K excites the phonons, and times 1.00 for the rest: the current favours the states that scatter least, and the bands change within kT of the Fermi level. The rise with temperature and the value at 77 K are by Ziman's formula, which at 77 K lay 10 to 80% above the full Boltzmann equation in our tests.", "The wire is a square one along b, the best of three directions at right angles, whose walls scatter every electron diffusely. Wires in other directions may differ: in our two tests on cubic metals, they gave up to 7% more in NiAl, and about twice as much in ReO₃.", "The mean free path isn't scaled to the converged plasma energy, and its convergence with the mesh for the Fermi surface wasn't checked. With an eighth of the points on the mesh for the Fermi surface, the resistivity comes out within 1%, and the wire's differs by under 1%. The density of states on the mesh for the Fermi surface is 5% below the converged one, so λ is probably about as much too low. The figure that is given for the states at the Fermi level is the converged one, and not the mesh's. The phonons' own mesh wasn't refined.", "Sm can be divalent in a compound, or of mixed valence as in the Kondo insulator SmB₆, and the real crystal may then be a poor metal or none."]}, "run_times": {"this_property": ["Our DFT code, r²SCAN single point, 2 runs (10 atoms): 4 s (4×4×4 k-mesh) and 12 s (9×9×9 k-mesh) on 4 vCPUs (AMD EPYC).", "Our DFT code, r²SCAN relaxation (10 atoms, 256 k-points, 3 steps): 9 s on 16 vCPUs (Intel Xeon).", "Our DFT code, r²SCAN DFPT electron–phonon coupling with its ground state, Boltzmann resistivity and Eliashberg equations (10 atoms, 6×6×6 k-mesh, 2×2×2 q-mesh, 16×16×16 fine k- and q-mesh): 10 min on 60 vCPUs (AMD EPYC).", "Together these used 10 vCPU-hours."]}}